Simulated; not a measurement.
{"formula": "Cu2AgAl", "space_group": "Pmmn", "property": "orbital make-up of the electronic states", "method": {"name": "r²SCAN, with Löwdin's projections of the states", "program": "our DFT code", "known_error": "In our tests on 61 crystals, our DFT code and VASP agreed within 0.05 eV on a centre and 1 point on a share nine times in ten, but another choice of orbitals often changes a share by 10 to 60% of itself, and typically moves a centre by 0.1 eV, or by 0.3 for an early metal's d and 0.7 for a metal's p."}, "notes": ["Our DFT code projects the states on free atoms' orbitals, made orthogonal by Löwdin's method, and our own script averages over energy, so counts and shares are approximate.", "A shell's centre is the mean energy of the middle 80% of its filled states, over all its element's atoms, and its marks are the means around their 10% and 90% points. Its count includes its share of the bonds, so a formally empty shell has one too.", "Energies are from the Fermi level, and states are counted down to −12 eV, or −17 for Al 3p. A shell may have gaps between its marks, so its centre is a mean and needn't be a level. Weight in a distant band can pull a mark far out, and the centre too.", "Densities of states are of both spins, and are converged to about 5%, except beside narrow peaks and in dips. Those at the Fermi level are averaged over about 0.1 eV, so beside a steep edge they take in its tail."], "caution": "Some of these results are doubtful; see the notes after them.", "structure": {"origin_choice": 2, "cell": {"a": 4.307, "b": 5.375, "c": 4.7}, "sites": [["Cu", "4e", 0.25, 0.0035, 0.1561], ["Ag", "2a", 0.25, 0.25, 0.6544], ["Al", "2b", 0.25, 0.75, 0.6912]], "relaxed_in": "r²SCAN", "starting_structure": "a calculated one from the Open Quantum Materials Database"}, "values": {"filled_shells": {"Cu 3d": {"electrons_per_atom": 9.8, "centre_eV": -3.22, "lower_mark_eV": -4.6, "upper_mark_eV": -2.4}, "Ag 4d": {"electrons_per_atom": 9.8, "centre_eV": -5.79, "lower_mark_eV": -6.7, "upper_mark_eV": -3.6}, "Al 3p": {"electrons_per_atom": 2.8, "centre_eV": -3.78, "lower_mark_eV": -7.2, "upper_mark_eV": -0.6}}, "states_at_the_fermi_level_per_eV_per_atom": 0.31, "mean_states_per_eV_per_atom_in_ranges_from_the_fermi_level": {"−1.5 to 0 eV": 0.32, "−0.3 to 0 eV": 0.32, "0 to 0.3 eV": 0.29, "0 to 1.5 eV": 0.23}, "shares_at_the_fermi_level_percent": {"Al 3p": 37, "Cu 3d": 16, "Ag 4d": 5, "the rest": 41}, "states_at_the_fermi_level_per_eV_per_atom_of_its_element": {"Cu 3d": 0.1, "Ag 4d": 0.066, "Al 3p": 0.46}}, "ground_state": {"method": "r²SCAN", "program": "our DFT code", "energy_above_hull_meV_per_atom": 96, "magnetic_order": "none"}, "notes_on_the_results": {"notes": ["Within 1.5 eV of the Fermi level the density of states, per eV and atom and averaged over about 0.1 eV, is highest (0.36) at −1.25 eV. Within 1.5 eV of the Fermi level it is lowest (0.20) at the upper end of that range.", "The rest of the states lies in shells that aren't named, such as most elements' outer s, or in no orbital, as between the atoms. At the Fermi level it is so large that the named shells are a poor description. Most metals' empty p shells aren't projected on, so their neighbours' counts and shares take in part of that weight."]}, "run_times": {"this_property": ["Our DFT code, r²SCAN single point with density of states (8 atoms, 448 k-points, 2,520-point k-mesh for the density of states): 19 s on 16 vCPUs (Intel Xeon)."]}}